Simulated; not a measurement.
{"formula": "KMg2AlF8", "space_group": "C2/m", "property": "refractive index and optical absorption", "method": {"name": "r²SCAN by independent particles, moved to HSE06's gap, without excitons, local fields, phonons or spin–orbit coupling", "program": "dft", "known_error": "In our tests on 54 crystals with direct gaps over 1.2 eV, it missed the refractive index measured below the gap by 3% on average, while Abbe numbers were about a quarter too high, and absorption near the edge was often only half the measured."}, "notes": ["The onsets rest on HSE06's gap, which is too narrow in such halides, and leave out excitons, which lower a real edge and so take back part of that error. In our tests on five, that gap lay from 1.5 eV under the measured edge of absorption to 0.3 above it.", "The remaining notes are on the crystal's structure and ground state.", "The gap of a halide in r²SCAN is typically 25 to 35% too narrow, by our tests."], "values": {"refractive_index_at_long_wavelengths": 1.35, "electronic_permittivity": 1.83, "refractive_index_at_589_nm": 1.36, "refractive_index_at_589_nm_by_polarisation": {"nearly perpendicular to the bc plane": 1.35, "along b": 1.36, "at 5° from c": 1.36}, "birefringence_at_long_wavelengths": 0.011, "birefringence_at_589_nm": 0.012, "abbe_number": 120, "onset_of_direct_absorption_at_1_per_μm_eV": 9.06, "onset_above_band_gap_eV": 0.23, "onset_of_direct_absorption_at_10_per_μm_eV": 9.91, "direct_absorption_at_589_nm_per_μm": 0, "efficiency_of_an_ideal_solar_cell_0.5_μm_thick_by_direct_absorption_percent": 0.0}, "structure": {"cell": {"a": 7.73, "b": 6.082, "c": 6.983, "beta": 104.6}, "sites": [["K", "2a", 0, 0, 0], ["Mg", "4i", 0.449, 0, 0.7694], ["Al", "2c", 0, 0, 0.5], ["F", "4i", 0.2375, 0, 0.5531], ["F", "4i", 0.3412, 0, -0.0062], ["F", "8j", 0.0109, 0.2138, 0.687]], "relaxed_in": "r²SCAN", "starting_structure": "a calculated one from the Alexandria database"}, "ground_state": {"method": "r²SCAN", "program": "dft", "energy_above_hull_meV_per_atom": 100, "magnetic_order": "none"}, "notes_on_the_results": {"notes": ["Every transition is moved up by 1.40 eV, which makes the least direct gap 8.84 eV, as in HSE06. That is also its band gap.", "The transition across r²SCAN's least direct gap, at Γ, is weak: its Kane energy 2|p|²/m is 0.79 eV, as a mean over polarisations. That is summed over the 2 transitions within about 0.03 eV of the lowest. The first transition at that point whose mean Kane energy is 1 eV or more lies 0.64 eV higher.", "Some polarisation reaches 1 per μm at 8.86 eV, and at 9.54 eV all of them do, a spread of 0.67 eV. The first polarisation lies perpendicular to the bc plane and the last at 11° from c, 79° apart.", "Up to 16 eV, the mean ε₂, smoothed by 0.1 eV, has peaks of 1.1 at 13.5 eV and 1.2 at 15.6 eV."]}, "run_times": {"this_property": ["HSE06 single point with band energies (12 atoms, 36 k-points, bands at 3 k-points): 11 s on 16 vCPUs (Intel Xeon).", "r²SCAN single point with independent-particle optics (12 atoms, 108 k-points, 84 bands, k·p interpolation between the k-points): 45 s on 4 vCPUs (Intel Xeon).", "r²SCAN single point with independent-particle optics (12 atoms, 108 k-points, 1 k-point for the optics, 27 empty bands): 16 s on 4 vCPUs (Intel Xeon).", "Together these used 7.0 vCPU-minutes."]}}